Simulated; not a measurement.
{"formula": "YSc2MgN", "space_group": "P4/mmm", "property": "Bader charges", "method": {"name": "r²SCAN, with Bader's analysis of the density", "program": "our DFT code", "known_error": "In our tests on over 100 crystals, our DFT code's and VASP's mean charges of an element differed by 0.01 e in the median, and by about 0.3 e at most, in perchlorates, where our DFT code's match a calculation with all the electrons."}, "notes": ["A Bader charge is not an oxidation state: in a salt it's usually smaller, and in an alloy it also counts how the atoms share the space.", "Our own script averages the atoms' charges, and gives any maximum of the density on a bond between two like atoms of a non-metal or metalloid to those atoms.", "Electrons between the atoms, as in an electride, count as an atom's unless the density has a maximum there."], "caution": "The crystal's structure or ground state is in some doubt; see the notes after the results.", "values": {"mean_charges_e": {"Y": 1.2, "Sc": 1.11, "Mg": -1.32, "N": -2.11}, "mean_basin_volumes_Å3": {"Y": 19.5, "Sc": 16.2, "Mg": 31.5, "N": 16.4}}, "structure": {"cell": {"a": 4.532, "c": 4.863}, "sites": [["Y", "1a", 0, 0, 0], ["Sc", "2e", 0, 0.5, 0.5], ["Mg", "1c", 0.5, 0.5, 0], ["N", "1b", 0, 0, 0.5]], "relaxed_in": "r²SCAN", "starting_structure": "a calculated one from the Alexandria database"}, "ground_state": {"method": "r²SCAN", "program": "our DFT code", "energy_above_hull_meV_per_atom": 67, "magnetic_order": "ferromagnetic", "kind_of_order_is_decided_in_this_method": false}, "notes_on_the_results": {"notes": ["The remaining notes are on the crystal's structure and ground state.", "The magnetic order is undecided, since a rougher run with opposed spins, which are slight within the atomic spheres, ended near or below parallel spins and wasn't followed up. DFT often gives a metal weak moments that the real one lacks, so this one's may not be real."]}, "run_times": {"this_property": ["Our DFT code, r²SCAN single point with Bader charges (5 atoms, 864 k-points, spin-polarised): 36 s on 4 vCPUs (AMD EPYC)."]}}